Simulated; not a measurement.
{"formula": "NdVO4", "space_group": "I4_1/amd", "property": "the optical frequencies, with the atoms that move in each", "method": {"name": "lattice dynamics at Γ, starting from the crystal as relaxed in HSE06", "program": "our DFT code", "run_in": "HSE06", "as_run": ["Our DFT code calculated the vibrations at Γ by perturbation theory in HSE06, for the relaxed crystal."], "in_general": "The harmonic frequencies at the zone centre of the primitive cell are calculated in the ground state's own method and magnetic order, for a metal or an insulator. They leave out the longitudinal shift, anharmonicity and the rest of the zone, so they can't show that a crystal is stable. Against 15 or more crystals' measurements, r²SCAN's and HSE06's highest frequency was typically 2 or 3% off, more if soft. Our DFT code gives the force constants, or VASP the forces on displaced atoms, from which our own scripts take them. The scripts impose the crystal's symmetry and the acoustic sum rule, and find the modes.", "caveats": ["Our PAW files hold the 4f electrons of Nd in the core, as those of a trivalent ion, so its 4f moments and levels are left out unless a method treats that shell by name."]}, "notes": ["Our DFT code calculated the vibrations at Γ by perturbation theory in HSE06, for the relaxed crystal."], "values": {"lowest_optical_vibration_at_Γ_in_cm⁻¹": 98, "highest_vibration_at_Γ_without_the_longitudinal_shift_in_cm⁻¹": 922}, "structure": {"origin_choice": 2, "cell": {"a": 7.358, "c": 6.415}, "sites": [["Nd", "4a", 0, 0.75, 0.125], ["V", "4b", 0, 0.25, 0.375], ["O", "16h", 0, 0.0719, 0.2068]], "relaxed_in": "HSE06", "starting_structure": "a measured one from the Crystallography Open Database"}, "notes_on_the_results": {"notes": ["Optical vibrations at Γ in cm⁻¹, each with the element that has the largest share of its kinetic energy: 98 (100% O), 118 (×2, 64% Nd), 129 (87% Nd), 157 (×2, 58% O), 166 (×2, 38% Nd), 169 (100% O), 223 (46% O), 238 (×2, 70% O), 245 (52% O), 266 (×2, 93% O), 276 (100% O), 315 (×2, 81% O), 349 (100% O), 390 (×2, 88% O), 394 (100% O), 456 (70% O), 463 (100% O), 486 (78% O), 794 (×2, 66% O), 818 (60% O), 823 (65% O), 836 (×2, 67% O), 909 (100% O), 922 (100% O). In a polar crystal these are the transverse frequencies.", "Each element's frequency in cm⁻¹, if one of its atoms moved in every primitive cell, all in step, with the other atoms held, as a root mean square over sites and directions: Nd 145, V 524 and O 499. The root mean square of all the frequencies at Γ, with the three acoustic ones as zero, is 464 cm⁻¹."]}, "run_times": {"this_calculation": ["Our DFT code, HSE06 DFPT Γ-point phonons with their ground state (12 atoms, 45 k-points): 30 min on 16 vCPUs (Intel Xeon)."]}}